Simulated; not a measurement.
{"formula": "CaRhIrAs2", "space_group": "I-4m2", "property": "plasma frequency and Fermi velocity", "method": {"name": "r²SCAN", "program": "The DFT code and BoltzTraP2 26.3.1", "known_error": "In our tests on 28 metals, its plasma frequencies missed the measured ones by 13% in the median and were mostly too high, most of all in the magnets Fe and FeSn, at 1.7 and 2.6 times the measured."}, "notes": ["BoltzTraP2 interpolated the bands from 187 irreducible k-points. The sums over the Fermi surface are at 300 K, without spin–orbit coupling. The plasma frequency is Drude's, unscreened. All electrons are taken to have one mean free path λ, which isn't calculated. Correlations that make electrons heavier are left out."], "values": {"plasma_frequency_eV": 4.22, "rms_fermi_velocity_1e5_m_per_s": 5.92, "resistivity_times_mean_free_path_1e-16_ohm_m2": 17.0, "lowest_plasma_frequency_eV": 4.06, "highest_plasma_frequency_eV": 4.51, "resistivity_times_mean_free_path_along_best_axis_1e-16_ohm_m2": 15.5, "resistivity_times_mean_free_path_along_worst_axis_1e-16_ohm_m2": 17.9}, "structure": {"cell": {"a": 4.021, "c": 11.62}, "sites": [["Ca", "2a", 0, 0, 0], ["Rh", "2c", 0, 0.5, 0.25], ["Ir", "2d", 0, 0.5, 0.75], ["As", "4e", 0, 0, 0.3707]], "relaxed_in": "r²SCAN", "starting_structure": "a calculated one from the Alexandria database"}, "ground_state": {"method": "r²SCAN", "program": "dft", "energy_above_hull_meV_per_atom": 73, "magnetic_order": "none"}, "notes_on_the_results": {"notes": ["The plasma frequency is 4.06 eV in the ab plane and 4.51 along c, with a root mean square of 4.22. On their own k-mesh, these sums have 0.36 states per eV and atom at the Fermi level.", "The resistivity times λ is 17.9 × 10⁻¹⁶ Ω m² in the ab plane and 15.5 along c, with a harmonic mean of 17.0."]}, "run_times": {"this_property": ["r²SCAN single point with band energies, 3 runs (5 atoms, 512 k-points): from 13 s (bands at 87 k-points) to 30 s (bands at 320 k-points) on 4 vCPUs (AMD EPYC), summing to 62 s.", "BoltzTraP2, band interpolation and Boltzmann transport, 2 runs (5 atoms, 3 bands): 6 s (87 irreducible k-points) and 6 s (187 irreducible k-points) on 4 vCPUs (AMD EPYC).", "Together these used 4.9 vCPU-minutes."]}}